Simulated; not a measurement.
{"formula": "PbSe", "space_group": "Fm-3m", "property": "a dopant's or impurity's charge states, levels and formation energy", "of": {"defect": "Bi on Pb's site"}, "series": ["Guests on Pb's site in PbSe (Fm-3m)", "Bi on Pb's site in different crystals"], "results": {"r²SCAN+rVV10": {"method": {"name": "r²SCAN+rVV10 supercell at one k-point, searched from several starting structures in PBEsol, corrected for its size, and set against HSE06's band edges, with the energies of the states that are stable or nearly so from a larger supercell of 128 atoms at four k-points", "program": "VASP 6.6.1 for the supercells and the alignment of the band edges, and our DFT code for the host's permittivities, gap in HSE06 and competing phases, with our own scripts for the search, the relaxations and the size correction", "known_error": "As it's run here, 16 levels of single donors were 0.12 eV from measured ones on average, or 39% of their mean depth. It gave no value for 4 more, which may be the harder ones. For impurities of all sorts it missed our pass mark in Ge, since it lacked over a fifth of the levels and it often mistook the change from one guest to another: 29 levels were 24% of the gap off on average, and mostly too high. The tests of the method as it's run here weren't blind: the calculation, and our rules for which values count, were refined after results on those cases had been seen, though nothing was fitted to them. With earlier builds and no larger supercell, a blind test missed our pass mark on 20 donors, whose depths were 0.15 eV from measured ones on average (75% of the mean depth). Formation energies were checked only for 8 interstitial 3d metals in Si, and were 0.43 eV (16%) from measured ones on average, and mostly too low.", "formation_energies": "They are VASP's, all raised by 0.01 eV, which is our DFT code's difference from it on single points at a charge of +1, each with its own elements. That is because VASP's PAW files here are lighter."}, "values": {"host_band_gap_in_HSE06_eV": 0.72, "stable_charges": [1, 0], "further_charges_may_be_stable": true, "transition_levels": [{"charges": "+1/0", "rests_on": "a hydrogen-like model with r²SCAN's band mass", "above_valence_band_eV": 0.72, "below_conduction_band_eV": 0.0, "kind": "shallow donor"}], "formation_energy_with_fermi_level_at_valence_band_top_eV": {"+1": -0.37, "0": 0.35}, "formation_energy_with_fermi_level_in_mid_gap_eV": -0.01, "growth_for_these_energies": {"favours_the_defect": "most", "chemical_potentials_from_elements_at_0_K_eV": {"Bi": 0.0, "Pb": -0.6}, "in_equilibrium_with": ["elemental Bi", "solid Bi₂Se₃ from the Materials Project"]}}, "bader_charges": {"method": "Bader's partition of r²SCAN+rVV10's density in our DFT code, on VASP's structures and spins, in units of e. They are usually much smaller than formal charges.", "by_the_cell's_charge": {"+1": {"guest": 1.17, "atom_that_it_replaces": 0.96, "nearest_neighbours": [{"element": "Se", "count": 6, "mean_charge": -0.92, "in_the_perfect_crystal": -0.96}]}}}, "second_code": {"method": "Our DFT code repeated the stable states in r²SCAN+rVV10 as single points on VASP's structures and spins, with its own PAW files and its own energies of the elements. It then searched each for a lower electronic state, with the spin free and the atoms held. The structures, the band edges, any change in a larger supercell and any hydrogen-like estimate are taken from the first calculation, so those aren't checked.", "formation_energy_from_the_elements_in_mid_gap": {"VASP_eV": 0.58, "dft_eV": 0.59, "difference_as_percent": 1.4}, "search_by_charge": {"+1": "It found no state more than 0.05 eV lower."}}}, "HSE06": {"method": {"name": "HSE06 supercell at one k-point, with the atoms relaxed from where r²SCAN+rVV10 left them after a search in PBEsol, and corrected for its size, with r²SCAN+rVV10's changes of energy in a larger supercell of 128 atoms at four k-points", "program": "Our DFT code, after the semilocal runs in VASP 6.6.1, with our own scripts for the search, the relaxations and the size correction", "known_error": "As it's run here, 19 levels of single donors were 0.10 eV from measured ones on average, or 32% of their mean depth. It gave no value for 1 more, which may be the harder ones. For impurities of all sorts it missed our pass mark in Ge, since it lacked over a fifth of the levels and it often mistook the change from one guest to another: 30 levels were 24% of the gap off on average, and mostly too high. The tests of the method as it's run here weren't blind: the calculation, and our rules for which values count, were refined after results on those cases had been seen, though nothing was fitted to them. With an earlier build of VASP, no larger supercell and the atoms held, a blind test missed our pass mark on 20 donors, whose depths were 0.13 eV from measured ones on average (59% of the mean depth)."}, "values": {"host_band_gap_eV": 0.72, "stable_charges": [1, 0], "further_charges_may_be_stable": true, "transition_levels": [{"charges": "+1/0", "rests_on": "a hydrogen-like model with r²SCAN's band mass", "above_valence_band_eV": 0.72, "below_conduction_band_eV": 0.0, "kind": "shallow donor"}]}}, "DD-RSH-CAM": {"method": {"name": "DD-RSH-CAM supercell at one k-point, with the atoms relaxed from where r²SCAN+rVV10 left them after a search in PBEsol, and corrected for its size, with r²SCAN+rVV10's changes of energy in a larger supercell of 128 atoms at four k-points", "program": "Our DFT code, after the semilocal runs in VASP 6.6.1, with our own scripts for the search, the relaxations and the size correction", "known_error": "As it's run here, 20 levels of single donors were 0.15 eV from measured ones on average, or 50% of their mean depth, and mostly too deep. For impurities of all sorts it missed our pass mark in Ge, since it lacked over a fifth of the levels and it often mistook the change from one guest to another: 30 levels were 23% of the gap off on average, and mostly too high. The tests of the method as it's run here weren't blind: the calculation, and our rules for which values count, were refined after results on those cases had been seen, though nothing was fitted to them. With an earlier build of VASP, no larger supercell and the atoms held, a blind test missed our pass mark on 17 donors, whose depths were 0.19 eV from measured ones on average (79% of the mean depth)."}, "values": {"host_band_gap_eV": 0.54, "stable_charges": [1, 0], "further_charges_may_be_stable": true, "transition_levels": [{"charges": "+1/0", "rests_on": "a hydrogen-like model with r²SCAN's band mass", "above_valence_band_eV": 0.54, "below_conduction_band_eV": 0.0, "kind": "shallow donor"}]}}}, "agreement": "The functionals r²SCAN+rVV10, HSE06 and DD-RSH-CAM agree that this defect can turn positive (a donor level), and that it is stable at a charge of +1 and 0. A level counts here however deep it is, and needn't dope the crystal. Further charges may be stable in each. The one level that can be compared is (+1/0): r²SCAN+rVV10, HSE06 and DD-RSH-CAM make it shallow by the same hydrogen-like model, and differ by under 1% of the gap. These results aren't independent: the hybrids start from r²SCAN+rVV10's structures and spins, or from each other's, and try no other charge, and r²SCAN+rVV10 takes HSE06's band edges.", "formation_energy_from_the_elements_in_mid_gap": {"about": "The guest comes from its element at 0 K, and any atom that it replaces returns to its own, so no compound limits their chemical potentials. The Fermi level is in the middle of HSE06's gap, and each method has its own lowest charge there. The elements have r²SCAN's structures and magnetic orders in each method, but for weak moments and moves worth under 0.05 eV, and any change that r²SCAN found in a larger supercell is added in each. Unless it's noted otherwise, the r²SCAN and rev-vdW-DF2 values are VASP's, shifted by our DFT code's difference from it on single points in r²SCAN. The HSE06 value comes from the same code and supercells as its levels, with no dispersion forces. The rev-vdW-DF2 value comes from single points in VASP on r²SCAN's structures and spins, at each charge within 0.5 eV of the lowest in r²SCAN. HSE06's and rev-vdW-DF2's formation energies haven't been checked against measurements.", "r²SCAN+rVV10": {"program": "VASP, shifted towards our DFT code", "charge": 1, "energy_eV": 0.59}, "HSE06": {"program": "our DFT code", "charge": 1, "energy_eV": 0.55, "by_charge_with_fermi_level_at_valence_band_top_eV": {"+1": 0.19}}, "rev-vdW-DF2": {"program": "VASP, shifted towards our DFT code", "charge": 1, "energy_eV": 0.44}, "agreement": {"on_the_sign": "they agree", "spread_eV": 0.15, "spread_as_percent_of_the_mean_size": 28}}, "explaining_quantities": {"about": "These are for the first supercell, and the charges that came out stable, except those whose energy is only an estimate. Each functional relaxes from the last one's structure, and stops once it's predicted to gain under 8 meV more (16 in r²SCAN, after its first step), so distances may be a few hundredths of an Å off its own minimum, or still the last one's. One k-point can split bonds that should be equal, by as much as 6% for a soft centre in a narrow gap, and so a splitting of that size doesn't show a real distortion. A guest's move off its site may be false too. Orbitals are Kohn–Sham ones at the supercell's one k-point, which misses the band edges, and count from that functional's own valence-band top with no correction for the cell's charge, so they aren't transition levels. The nearest atoms needn't all be bonded.", "host_band_edges_on_r²SCAN+rVV10's_structure_with_the_mean_potentials_aligned": {"r²SCAN+rVV10": {"valence_band_top_eV": 0.0, "conduction_band_bottom_eV": 0.57}, "HSE06": {"valence_band_top_eV": -0.12, "conduction_band_bottom_eV": 0.6}}, "host_static_permittivity_in_r²SCAN_principal_values": [215.4, 215.4, 215.4], "r²SCAN+rVV10": {"moments_and_shares": "within VASP's atomic spheres", "nearest_atoms_of_the_replaced_atom_Å": {"Se": [3.07, 3.07, 3.07, 3.07, 3.07, 3.07]}, "by_charge": {"+1": {"no_atom_moved_in_this_functional": true, "nearest_atoms_Å": {"Se": [2.95, 2.96, 2.97, 2.98, 2.98, 3.0]}, "guest_off_its_site_Å": 0.01, "largest_move_of_a_host_atom_Å": 0.12, "the_cell's_moment_μB": 0, "highest_filled_orbital": {"eV": -0.37, "percent_on_the_guest": 1}, "lowest_empty_orbital": {"eV": 0.81, "percent_on_the_guest": 14}}}}, "HSE06": {"moments_and_shares": "Hirshfeld's and Voronoi's, in our DFT code", "nearest_atoms_of_the_replaced_atom_Å": {"Se": [3.07, 3.07, 3.07, 3.07, 3.07, 3.07]}, "by_charge": {"+1": {"nearest_atoms_Å": {"Se": [2.93, 2.93, 2.94, 2.95, 2.96, 2.97]}, "guest_off_its_site_Å": 0.01, "largest_move_of_a_host_atom_Å": 0.14, "the_cell's_moment_μB": 0, "highest_filled_orbital": {"eV": -0.42, "percent_on_the_guest": 1}, "lowest_empty_orbital": {"eV": 1.0, "percent_on_the_guest": 6}}}}, "DD-RSH-CAM": {"moments_and_shares": "Hirshfeld's and Voronoi's, in our DFT code", "nearest_atoms_of_the_replaced_atom_Å": {"Se": [3.07, 3.07, 3.07, 3.07, 3.07, 3.07]}, "by_charge": {"+1": {"nearest_atoms_Å": {"Se": [2.94, 2.94, 2.95, 2.96, 2.97, 2.98]}, "guest_off_its_site_Å": 0.01, "largest_move_of_a_host_atom_Å": 0.13, "the_cell's_moment_μB": 0, "highest_filled_orbital": {"eV": -0.44, "percent_on_the_guest": 1}, "lowest_empty_orbital": {"eV": 0.83, "percent_on_the_guest": 6}}}}}, "structure": {"host": {"relaxed_in": "r²SCAN+rVV10", "relaxed_by": "our DFT code", "cell": {"a": 6.141}, "sites": [["Pb", "4a", 0, 0, 0], ["Se", "4b", 0.5, 0.5, 0.5]], "starting_structure": "a measured one from the Crystallography Open Database"}, "defect_in_r²SCAN+rVV10": {"supercell_vectors_Å": [[9.211, 0.0, -9.211], [0.0, 9.211, -9.211], [9.211, 9.211, 0.0]], "the_16_nearest_atoms_from_the_guest_by_charge_Å": {"+1": [["Se", -0.01, 2.95, -0.02], ["Se", -0.01, -0.01, 2.96], ["Se", 2.97, -0.01, -0.02], ["Se", -0.01, -2.98, -0.02], ["Se", -2.98, -0.01, -0.01], ["Se", -0.01, -0.01, -3.0], ["Pb", 0.0, 3.08, 3.07], ["Pb", -3.09, 0.0, 3.07], ["Pb", 3.09, 0.0, 3.08], ["Pb", 3.08, 3.08, -0.01], ["Pb", 0.0, -3.09, 3.08], ["Pb", -3.09, 3.08, -0.02], ["Pb", -0.01, 3.08, -3.09], ["Pb", 3.08, -0.01, -3.09], ["Pb", 3.08, -3.09, 0.0], ["Pb", -3.09, -3.09, -0.01]]}}}, "notes": {"on all the methods": ["Charges from +3 to −1 were calculated, in a supercell of 54 atoms whose images lie 13.0 Å apart. There, at one mean-value k-point, away from Γ, VASP relaxed 28 defect structures with PBEsol, and then, with r²SCAN+rVV10, the best at each charge that the defect held. A relaxation stops, often at its first step in the second functional, once it is predicted to gain under 4 meV more in the first or 8 meV in the second (16 after its first step), and that gain is counted. One that runs out of steps may have up to 50 meV left. The size correction (after Kumagai and Oba) uses a static permittivity of over 200. Of the structures in PBEsol, 12 began from random distortions, at a charge of +1. Where PBEsol left other forms near the best there, the lowest few were relaxed in r²SCAN+rVV10 too. That stage found no clearly lower state that is counted. Since the first supercell's size can decide between close structures, one more of them, at a charge of +1, was relaxed in r²SCAN+rVV10 in a larger one too. No clearly lower state came of that. Its best at +3 was so far from stable in PBEsol that it was taken no further.", "Spin–orbit coupling is left out, and could move a level in the 6p shell of Bi by half an eV or more, though hardly one in its 6s shell. At a charge of −1 the extra electrons spread widely from each of the search's usual starting structures that settled in PBEsol, whose conduction band lies too low. So three distorted starting structures were relaxed again at a k-point where that band lies 0.86 eV higher. None gave a settled structure with those electrons localised in the gap. A DX centre isn't ruled out.", "Only the nearest neighbours are listed, so longer bonds may be left out.", "Every value leaves out spin–orbit coupling, which in r²SCAN+rVV10 narrows the host's gap by 0.54 eV (95%).", "The host was relaxed with its symmetry kept. On a coarser k-mesh that both codes took, VASP's gap with the supercell's PAW files differs from our DFT code's in HSE06 by +0.020 eV (+2.7%), and in DD-RSH-CAM by +0.061 eV (+11.4%). The conduction-band bottom is set by our DFT code's gap, so depths below it from VASP's cells would change by as much against VASP's own.", "DD-RSH-CAM's share of exact exchange comes from the electronic permittivity in r²SCAN, and wasn't made self-consistent. Fitted to the screening in the random-phase approximation on r²SCAN's bands, its inverse range is 1.19 Å⁻¹.", "Spin–orbit coupling closes the host's gap in r²SCAN, or nearly does, and may invert its bands, so that gap's change may understate how far the edges move.", "The search can still miss a lower structure. In 91 settled defects of a random sample, twelve further random starting structures at each charge that they held lowered the least energy at some Fermi level by over 0.1 eV in 11, in r²SCAN's first supercell. The median of those falls was 0.4 eV (17% of the gap), and the largest 1.9 eV. Counting unstable charges too, 27 of 424 states fell by over 0.1 eV. This record's values include no such further random structures.", "To scale any error here, 0.1 eV is 14% of this crystal's gap in HSE06. The tests and other runs of ours that the methods' notes cite mostly used earlier builds of the programs."], "on r²SCAN+rVV10": ["Aligned by the mean electrostatic potential, HSE06's valence-band top lies 0.12 eV below r²SCAN+rVV10's, and its conduction-band bottom 0.03 eV above r²SCAN+rVV10's, whose gap is 0.57 eV with the supercell's settings. Unless it is said below, a deep level stays put while those edges move, so its depth changes by that edge's shift.", "With r²SCAN+rVV10, VASP also relaxed the states that are stable or nearly so in a larger supercell, of 128 atoms whose images lie 17.4 Å apart, and corrected them likewise. That changed their energies by −0.01 eV at +1. In that cell they and the perfect crystal were last relaxed with four k-points in place of one, which by itself changed their energies by up to 0.01 eV. The results include those changes, while the structures are the first cell's. Any other charge takes the change of the nearest one that was repeated. Counting from the valence-band top, the first cell alone gave (+1/0) shallow, under 0.01 eV from the conduction-band bottom by a hydrogen-like model.", "The level (+1/0) is shallow: no deeper state of its electron was found by a search that began in PBEsol, and a hydrogen-like model with a calculated band mass of 0.17 free-electron masses binds it by under 0.01 eV.", "At a charge of +1, it has 6 Se at 2.95 to 3.00 Å, where Pb had 6 Se at 3.07 Å.", "With the Fermi level less than 0.37 eV above the valence-band top its energy is below zero, so it would form until it had pushed the Fermi level back.", "The chemical potentials rest on energies at 0 K in r²SCAN+rVV10, by our DFT code, of the elements, the host and any competing phases, each relaxed within its symmetry and searched for lower magnetic states in small cells. Those phases were picked from lists of known and predicted crystals by earlier calculations and learned potentials' estimates, so one may have been missed. Unmeasured cells that seem to be only the host with a little of the guest weren't counted."], "on HSE06": ["Our DFT code then relaxed the perfect cell and two of the defect's structures in HSE06, on the same lattice but without dispersion forces. The perfect cell's atoms hardly moved. The valence-band top is the perfect cell's highest level, moved by HSE06's step from its k-point to the true top, and the gap of 0.7 eV is HSE06's by our DFT code.", "At each structure's end our DFT code searched for a lower electronic state, with the net spin free. The atoms were held in that search, so it can miss a state that is lower only once they have moved. For the states that count it found none more than 0.03 eV lower.", "With r²SCAN+rVV10, VASP also relaxed the states that are stable or nearly so in a larger supercell, of 128 atoms whose images lie 17.4 Å apart, and corrected them likewise. That changed their energies by −0.01 eV at +1. In that cell they and the perfect crystal were last relaxed with four k-points in place of one, which by itself changed their energies by up to 0.01 eV. HSE06 wasn't run in that cell, and its energies at those charges are given the same changes. Any other charge takes the change of the nearest one that was repeated.", "As the Fermi level rises through the gap, the defect's charge goes from +1 to 0. (+1/0) is shallow: no deeper state of its electron was found, and a hydrogen-like model with a calculated band mass of 0.17 free-electron masses binds it by under 0.01 eV. No negative state was found to be stable in the gap.", "Counting from the valence-band top, the study from r²SCAN+rVV10's energies, in the same gap, has (+1/0) shallow, under 0.01 eV from the conduction-band bottom by a hydrogen-like model.", "At a charge of +1, it has 6 Se at 2.93 to 2.97 Å, where Pb had 6 Se at 3.07 Å.", "In HSE06 some of the charge is in a band at a charge of 0, so that state is left out.", "The defect's own relaxation in HSE06 gained 0.00 eV at +1.", "These further numbers aren't settled. A state at a charge of 0 isn't counted, since some of the charge is in a band. If it is counted, then by HSE06's own states, at +1 and 0, (+1/0) lies 0.15 eV inside the conduction band. The energy of so spread an electron depends on the cell. At its one k-point, the perfect crystal's lowest empty level lies 0.36 eV above the conduction-band bottom, and the electron gains up to 0.08 eV by exchange with itself.", "A shallow level's depth isn't the hybrid's own, since the model takes the mass and permittivity that the study in r²SCAN used."], "on DD-RSH-CAM": ["Our DFT code then relaxed the perfect cell and two of the defect's structures in DD-RSH-CAM, on the same lattice but without dispersion forces. The perfect cell's atoms hardly moved. The valence-band top is the perfect cell's highest level, moved by DD-RSH-CAM's step from its k-point to the true top, and the gap of 0.5 eV is DD-RSH-CAM's by our DFT code. DD-RSH-CAM's share of exact exchange falls from 100% at short range to 6% at long range, which is the inverse of the crystal's electronic permittivity, and is half way between at 0.4 Å.", "At each structure's end our DFT code searched for a lower electronic state, with the net spin free. The atoms were held in that search, so it can miss a state that is lower only once they have moved. For the states that count it found none more than 0.03 eV lower.", "With r²SCAN+rVV10, VASP also relaxed the states that are stable or nearly so in a larger supercell, of 128 atoms whose images lie 17.4 Å apart, and corrected them likewise. That changed their energies by −0.01 eV at +1. In that cell they and the perfect crystal were last relaxed with four k-points in place of one, which by itself changed their energies by up to 0.01 eV. DD-RSH-CAM wasn't run in that cell, and its energies at those charges are given the same changes. Any other charge takes the change of the nearest one that was repeated.", "As the Fermi level rises through the gap, the defect's charge goes from +1 to 0. (+1/0) is shallow: no deeper state of its electron was found, and a hydrogen-like model with a calculated band mass of 0.17 free-electron masses binds it by under 0.01 eV. No negative state was found to be stable in the gap.", "Counting from the valence-band top, the study from r²SCAN+rVV10's energies, in HSE06's gap of 0.7 eV, has (+1/0) shallow, under 0.01 eV from the conduction-band bottom by a hydrogen-like model.", "At a charge of +1, it has 6 Se at 2.94 to 2.98 Å, where Pb had 6 Se at 3.07 Å.", "In DD-RSH-CAM some of the charge is in a band at a charge of 0, so that state is left out.", "The defect's own relaxation in DD-RSH-CAM gained 0.00 eV at +1.", "These further numbers aren't settled. A state at a charge of 0 isn't counted, since some of the charge is in a band. If it is counted, then by DD-RSH-CAM's own states, at +1 and 0, (+1/0) lies 0.15 eV inside the conduction band. The energy of so spread an electron depends on the cell. At its one k-point, the perfect crystal's lowest empty level lies 0.36 eV above the conduction-band bottom, and the electron gains up to 0.10 eV by exchange with itself.", "A shallow level's depth isn't the hybrid's own, since the model takes the mass and permittivity that the study in r²SCAN used."]}, "run_times": ["HSE06 single point, with a search for lower states, in our DFT code (54 atoms): 208 s on 8 vCPUs (AMD EPYC).", "HSE06 relaxation, with a search for lower states, in our DFT code, 3 runs (54 atoms): 107 to 785 s each on 8 vCPUs (AMD EPYC).", "HSE06 band edges of the host in our DFT code (2 atoms): 6 s on 16 vCPUs (AMD EPYC).", "DD-RSH-CAM single point, with a search for lower states, in our DFT code (54 atoms): 393 s on 8 vCPUs (AMD EPYC).", "DD-RSH-CAM relaxation, with a search for lower states, in our DFT code, 3 runs (54 atoms): 129 to 1,868 s each on 8 vCPUs (AMD EPYC, Intel Xeon).", "DD-RSH-CAM band edges of the host in our DFT code (2 atoms): 6 s on 16 vCPUs (AMD EPYC).", "HSE06 single point of a reference in our DFT code, 2 runs (1 to 2 atoms): 15 to 16 s each on 8 vCPUs (AMD EPYC).", "r²SCAN+rVV10 single point, with a search for lower states, in our DFT code, 2 runs (54 atoms): 60 to 108 s each on 8 vCPUs (AMD EPYC, Intel Xeon).", "r²SCAN+rVV10 single point of a reference in our DFT code, 2 runs (1 to 2 atoms): 4 to 14 s each on 8 vCPUs (AMD EPYC, Intel Xeon)."]}